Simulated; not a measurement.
{"series": "On β-ZrF₄(100), one Zr atom takes one NMe₂ after another", "what_changes": "their number", "about": "These values are gathered from the members' own records, and the series may have further members that aren't given here. A pair of members is compared in the methods that have both. The methods disagree on it if two put it in opposite orders, each by more than any stated margin, and it's otherwise too close to tell if one is within that margin. Signs are counted likewise. A percentage is null where the mean size is within the margin. Agreement between methods doesn't show that they're right.", "quantities": [{"quantity": "the energy to take up the last ligand from its acid, in eV", "methods_and_checks": ["A model of a step in thermal atomic layer etching. Materials and reagents are varied systematically, so this pair needn't be a known or workable etch. Each value is the energy of its equation's right side less the left, so a large positive one is a very unfavourable step. What isn't in square brackets is a gas. Each gas is the one written molecule, though some would condense or form dimers, as those of Al and Ga do strongly. Plane-wave PAW DFT, with no zero-point terms. Learned potentials proposed the structures, r²SCAN+rVV10 converged them, and any other method is a single point on those. RPBE has no dispersion term, so can put a state that dispersion binds, as it does a large adsorbed molecule, far too high. This sort missed our check against the temperatures at which chlorosilanes and TiCl₄ begin to etch fluoride powders, which tests only an order. Over 17 cases, the energy of an atom's whole removal from one flat face in r²SCAN+rVV10 put 28 of 38 like pairs (74%) in the measured order, where the mark was 75% and chance gives 50%. Those cases rest on seven slabs, and no other ligand or sort of surface was tested. With two or more ligands on the atom, one search alone can miss a far lower form. "], "members": [{"member": "1", "note": "[surface] + HNMe₂ → [Zr with 1 NMe₂] + HF. NMe₂ is dimethylamide.", "r²SCAN+rVV10": 0.62, "HSE06-D3(BJ)": 0.56, "rev-vdW-DF2": 0.64, "RPBE": 1.12, "ωB97M-V": 0.66}, {"member": "2", "note": "[Zr with 1 NMe₂] + HNMe₂ → [Zr with 2 NMe₂] + HF. NMe₂ is dimethylamide. By a learned potential, the surface with 2 NMe₂ on its Zr atom and 2 F fewer is metastable by about 0.3 eV.", "r²SCAN+rVV10": 1.09, "HSE06-D3(BJ)": 1.09, "rev-vdW-DF2": 1.1, "RPBE": 1.87, "ωB97M-V": 1.06}, {"member": "3", "note": "[Zr with 2 NMe₂] + HNMe₂ → [Zr with 3 NMe₂] + HF. With 3 NMe₂, the Zr atom has moved 2.7 Å from its site, and is already partly removed. NMe₂ is dimethylamide. By a learned potential, the surface with 2 NMe₂ on its Zr atom and 2 F fewer is metastable by about 0.3 eV.", "r²SCAN+rVV10": 1.84, "HSE06-D3(BJ)": 1.65, "rev-vdW-DF2": 1.51, "RPBE": 1.41, "ωB97M-V": 1.82}, {"member": "4", "note": "[Zr with 3 NMe₂] + HNMe₂ → [Zr with 4 NMe₂] + HF. With 3 NMe₂, the Zr atom has moved 2.7 Å from its site, and is already partly removed. With 4 NMe₂, the Zr atom has moved 2.7 Å from its site, and is already partly removed. NMe₂ is dimethylamide. By a learned potential, the surface with 4 NMe₂ on its Zr atom and 4 F fewer is metastable by about 0.2 eV.", "r²SCAN+rVV10": 1.2, "HSE06-D3(BJ)": 1.12, "rev-vdW-DF2": 1.18, "RPBE": 1.82, "ωB97M-V": 1.14}], "agreement": {"margin": 0.03, "all methods but RPBE": {"on_each_member's_sign": {"agree": 4, "disagree": 0}, "on_each_pair's_order": {"agree": 5, "disagree": 0, "too_close_to_tell": 1}}, "all methods": {"on_each_member's_sign": {"agree": 4, "disagree": 0}, "on_each_pair's_order": {"agree": 3, "disagree": 3}}, "HSE06-D3(BJ) against r²SCAN+rVV10": {"on_each_member's_sign": {"agree": 4, "disagree": 0}, "on_each_pair's_order": {"agree": 5, "disagree": 0, "too_close_to_tell": 1}, "mean_difference": -0.0825, "mean_absolute_difference_as_percent_of_the_mean_size": 6.9, "mean_absolute_difference_in_changes_between_members_as_percent_of_their_mean_size": 15.6}, "rev-vdW-DF2 against r²SCAN+rVV10": {"on_each_member's_sign": {"agree": 4, "disagree": 0}, "on_each_pair's_order": {"agree": 6, "disagree": 0}, "mean_difference": -0.08, "mean_absolute_difference_as_percent_of_the_mean_size": 8.0, "mean_absolute_difference_in_changes_between_members_as_percent_of_their_mean_size": 28.6}, "ωB97M-V against r²SCAN+rVV10": {"on_each_member's_sign": {"agree": 4, "disagree": 0}, "on_each_pair's_order": {"agree": 6, "disagree": 0}, "mean_difference": -0.0175, "mean_absolute_difference_as_percent_of_the_mean_size": 3.2, "mean_absolute_difference_in_changes_between_members_as_percent_of_their_mean_size": 8.2}, "RPBE against r²SCAN+rVV10": {"on_each_member's_sign": {"agree": 4, "disagree": 0}, "on_each_pair's_order": {"agree": 3, "disagree": 3}, "mean_difference": 0.368, "mean_absolute_difference_as_percent_of_the_mean_size": 49.1, "mean_absolute_difference_in_changes_between_members_as_percent_of_their_mean_size": 99.5}}}, {"quantity": "the energy for the atom to leave with its ligands, in eV", "methods_and_checks": ["A model of a step in thermal atomic layer etching. Materials and reagents are varied systematically, so this pair needn't be a known or workable etch. Each value is the energy of its equation's right side less the left, so a large positive one is a very unfavourable step. What isn't in square brackets is a gas. Each gas is the one written molecule, though some would condense or form dimers, as those of Al and Ga do strongly. Plane-wave PAW DFT, with no zero-point terms. Learned potentials proposed the structures, r²SCAN+rVV10 converged them, and any other method is a single point on those. RPBE has no dispersion term, so can put a state that dispersion binds, as it does a large adsorbed molecule, far too high. This sort missed our check against the temperatures at which chlorosilanes and TiCl₄ begin to etch fluoride powders, which tests only an order. Over 17 cases, the energy of an atom's whole removal from one flat face in r²SCAN+rVV10 put 28 of 38 like pairs (74%) in the measured order, where the mark was 75% and chance gives 50%. Those cases rest on seven slabs, and no other ligand or sort of surface was tested. With two or more ligands on the atom, one search alone can miss a far lower form. "], "members": [{"member": "1", "note": "[Zr with 1 NMe₂] → [vacancy] + ZrF₃(NMe₂).", "r²SCAN+rVV10": 3.95, "HSE06-D3(BJ)": 3.6, "rev-vdW-DF2": 3.01, "RPBE": 0.73, "ωB97M-V": 3.97}, {"member": "2", "note": "[Zr with 2 NMe₂] → [vacancy] + ZrF₂(NMe₂)₂. By a learned potential, the surface with 2 NMe₂ on its Zr atom and 2 F fewer is metastable by about 0.3 eV.", "r²SCAN+rVV10": 4.05, "HSE06-D3(BJ)": 3.64, "rev-vdW-DF2": 3.04, "RPBE": 0.14, "ωB97M-V": 4.11}, {"member": "3", "note": "[Zr with 3 NMe₂] → [vacancy] + ZrF(NMe₂)₃. With 3 NMe₂, the Zr atom has moved 2.7 Å from its site, and is already partly removed.", "r²SCAN+rVV10": 3.44, "HSE06-D3(BJ)": 3.16, "rev-vdW-DF2": 2.72, "RPBE": 0.09, "ωB97M-V": 3.52}, {"member": "4", "note": "[Zr with 4 NMe₂] → [vacancy] + Zr(NMe₂)₄. With 4 NMe₂, the Zr atom has moved 2.7 Å from its site, and is already partly removed. By a learned potential, the surface with 4 NMe₂ on its Zr atom and 4 F fewer is metastable by about 0.2 eV.", "r²SCAN+rVV10": 3.61, "HSE06-D3(BJ)": 3.31, "rev-vdW-DF2": 2.83, "RPBE": -0.24, "ωB97M-V": 3.73}], "agreement": {"margin": 0.03, "all methods but RPBE": {"on_each_member's_sign": {"agree": 4, "disagree": 0}, "on_each_pair's_order": {"agree": 5, "disagree": 0, "too_close_to_tell": 1}}, "all methods": {"on_each_member's_sign": {"agree": 3, "disagree": 1}, "on_each_pair's_order": {"agree": 4, "disagree": 2}}, "HSE06-D3(BJ) against r²SCAN+rVV10": {"on_each_member's_sign": {"agree": 4, "disagree": 0}, "on_each_pair's_order": {"agree": 6, "disagree": 0}, "mean_difference": -0.335, "mean_absolute_difference_as_percent_of_the_mean_size": 8.9, "mean_absolute_difference_in_changes_between_members_as_percent_of_their_mean_size": 20.3}, "rev-vdW-DF2 against r²SCAN+rVV10": {"on_each_member's_sign": {"agree": 4, "disagree": 0}, "on_each_pair's_order": {"agree": 5, "disagree": 0, "too_close_to_tell": 1}, "mean_difference": -0.862, "mean_absolute_difference_as_percent_of_the_mean_size": 22.9, "mean_absolute_difference_in_changes_between_members_as_percent_of_their_mean_size": 47.5}, "ωB97M-V against r²SCAN+rVV10": {"on_each_member's_sign": {"agree": 4, "disagree": 0}, "on_each_pair's_order": {"agree": 6, "disagree": 0}, "mean_difference": 0.07, "mean_absolute_difference_as_percent_of_the_mean_size": 1.9, "mean_absolute_difference_in_changes_between_members_as_percent_of_their_mean_size": 14.7}, "RPBE against r²SCAN+rVV10": {"on_each_member's_sign": {"agree": 3, "disagree": 1}, "on_each_pair's_order": {"agree": 4, "disagree": 2}, "mean_difference": -3.58, "mean_absolute_difference_as_percent_of_the_mean_size": 95.2, "mean_absolute_difference_in_changes_between_members_as_percent_of_their_mean_size": 118.4}}}, {"quantity": "the energy of the whole removal from this site, in eV", "methods_and_checks": ["A model of a step in thermal atomic layer etching. Materials and reagents are varied systematically, so this pair needn't be a known or workable etch. Each value is the energy of its equation's right side less the left, so a large positive one is a very unfavourable step. What isn't in square brackets is a gas. Each gas is the one written molecule, though some would condense or form dimers, as those of Al and Ga do strongly. Plane-wave PAW DFT, with no zero-point terms. Learned potentials proposed the structures, r²SCAN+rVV10 converged them, and any other method is a single point on those. RPBE has no dispersion term, so can put a state that dispersion binds, as it does a large adsorbed molecule, far too high. This sort missed our check against the temperatures at which chlorosilanes and TiCl₄ begin to etch fluoride powders, which tests only an order. Over 17 cases, the energy of an atom's whole removal from one flat face in r²SCAN+rVV10 put 28 of 38 like pairs (74%) in the measured order, where the mark was 75% and chance gives 50%. Those cases rest on seven slabs, and no other ligand or sort of surface was tested. With two or more ligands on the atom, one search alone can miss a far lower form. "], "members": [{"member": "1", "note": "[surface] + HNMe₂ → [vacancy] + ZrF₃(NMe₂) + HF.", "r²SCAN+rVV10": 4.58, "HSE06-D3(BJ)": 4.16, "rev-vdW-DF2": 3.65, "RPBE": 1.85, "ωB97M-V": 4.64}, {"member": "2", "note": "[surface] + 2 HNMe₂ → [vacancy] + ZrF₂(NMe₂)₂ + 2 HF.", "r²SCAN+rVV10": 5.77, "HSE06-D3(BJ)": 5.28, "rev-vdW-DF2": 4.79, "RPBE": 3.13, "ωB97M-V": 5.84}, {"member": "3", "note": "[surface] + 3 HNMe₂ → [vacancy] + ZrF(NMe₂)₃ + 3 HF.", "r²SCAN+rVV10": 6.99, "HSE06-D3(BJ)": 6.45, "rev-vdW-DF2": 5.97, "RPBE": 4.49, "ωB97M-V": 7.07}, {"member": "4", "note": "[surface] + 4 HNMe₂ → [vacancy] + Zr(NMe₂)₄ + 4 HF.", "r²SCAN+rVV10": 8.37, "HSE06-D3(BJ)": 7.73, "rev-vdW-DF2": 7.27, "RPBE": 5.99, "ωB97M-V": 8.42}], "agreement": {"margin": 0.03, "all methods but RPBE": {"on_each_member's_sign": {"agree": 4, "disagree": 0}, "on_each_pair's_order": {"agree": 6, "disagree": 0}}, "all methods": {"on_each_member's_sign": {"agree": 4, "disagree": 0}, "on_each_pair's_order": {"agree": 6, "disagree": 0}}, "HSE06-D3(BJ) against r²SCAN+rVV10": {"on_each_member's_sign": {"agree": 4, "disagree": 0}, "on_each_pair's_order": {"agree": 6, "disagree": 0}, "mean_difference": -0.522, "mean_absolute_difference_as_percent_of_the_mean_size": 8.1, "mean_absolute_difference_in_changes_between_members_as_percent_of_their_mean_size": 5.6}, "rev-vdW-DF2 against r²SCAN+rVV10": {"on_each_member's_sign": {"agree": 4, "disagree": 0}, "on_each_pair's_order": {"agree": 6, "disagree": 0}, "mean_difference": -1.01, "mean_absolute_difference_as_percent_of_the_mean_size": 15.7, "mean_absolute_difference_in_changes_between_members_as_percent_of_their_mean_size": 4.4}, "ωB97M-V against r²SCAN+rVV10": {"on_each_member's_sign": {"agree": 4, "disagree": 0}, "on_each_pair's_order": {"agree": 6, "disagree": 0}, "mean_difference": 0.065, "mean_absolute_difference_as_percent_of_the_mean_size": 1.0, "mean_absolute_difference_in_changes_between_members_as_percent_of_their_mean_size": 0.8}, "RPBE against r²SCAN+rVV10": {"on_each_member's_sign": {"agree": 4, "disagree": 0}, "on_each_pair's_order": {"agree": 6, "disagree": 0}, "mean_difference": -2.56, "mean_absolute_difference_as_percent_of_the_mean_size": 39.9, "mean_absolute_difference_in_changes_between_members_as_percent_of_their_mean_size": 9.5}}}, {"quantity": "the energy of the whole removal from the bulk crystal, in eV", "methods_and_checks": ["A model of a step in thermal atomic layer etching. Materials and reagents are varied systematically, so this pair needn't be a known or workable etch. Each value is the energy of its equation's right side less the left, so a large positive one is a very unfavourable step. What isn't in square brackets is a gas. Each gas is the one written molecule, though some would condense or form dimers, as those of Al and Ga do strongly. Plane-wave PAW DFT, with no zero-point terms. Learned potentials proposed the structures, r²SCAN+rVV10 converged them, and any other method is a single point on those. RPBE has no dispersion term, so can put a state that dispersion binds, as it does a large adsorbed molecule, far too high. This sort missed our check against the temperatures at which chlorosilanes and TiCl₄ begin to etch fluoride powders, which tests only an order. Over 17 cases, the energy of an atom's whole removal from one flat face in r²SCAN+rVV10 put 28 of 38 like pairs (74%) in the measured order, where the mark was 75% and chance gives 50%. Those cases rest on seven slabs, and no other ligand or sort of surface was tested. With two or more ligands on the atom, one search alone can miss a far lower form. "], "members": [{"member": "1", "note": "[Zr's share of the crystal] + HNMe₂ → ZrF₃(NMe₂) + HF.", "r²SCAN+rVV10": 3.72, "HSE06-D3(BJ)": 3.35, "rev-vdW-DF2": 2.97, "RPBE": 1.57, "ωB97M-V": 3.77}, {"member": "2", "note": "[Zr's share of the crystal] + 2 HNMe₂ → ZrF₂(NMe₂)₂ + 2 HF.", "r²SCAN+rVV10": 4.91, "HSE06-D3(BJ)": 4.47, "rev-vdW-DF2": 4.11, "RPBE": 2.86, "ωB97M-V": 4.97}, {"member": "3", "note": "[Zr's share of the crystal] + 3 HNMe₂ → ZrF(NMe₂)₃ + 3 HF.", "r²SCAN+rVV10": 6.14, "HSE06-D3(BJ)": 5.64, "rev-vdW-DF2": 5.29, "RPBE": 4.22, "ωB97M-V": 6.2}, {"member": "4", "note": "[Zr's share of the crystal] + 4 HNMe₂ → Zr(NMe₂)₄ + 4 HF.", "r²SCAN+rVV10": 7.51, "HSE06-D3(BJ)": 6.92, "rev-vdW-DF2": 6.59, "RPBE": 5.71, "ωB97M-V": 7.55}], "agreement": {"margin": 0.03, "all methods but RPBE": {"on_each_member's_sign": {"agree": 4, "disagree": 0}, "on_each_pair's_order": {"agree": 6, "disagree": 0}}, "all methods": {"on_each_member's_sign": {"agree": 4, "disagree": 0}, "on_each_pair's_order": {"agree": 6, "disagree": 0}}, "HSE06-D3(BJ) against r²SCAN+rVV10": {"on_each_member's_sign": {"agree": 4, "disagree": 0}, "on_each_pair's_order": {"agree": 6, "disagree": 0}, "mean_difference": -0.475, "mean_absolute_difference_as_percent_of_the_mean_size": 8.5, "mean_absolute_difference_in_changes_between_members_as_percent_of_their_mean_size": 5.7}, "rev-vdW-DF2 against r²SCAN+rVV10": {"on_each_member's_sign": {"agree": 4, "disagree": 0}, "on_each_pair's_order": {"agree": 6, "disagree": 0}, "mean_difference": -0.83, "mean_absolute_difference_as_percent_of_the_mean_size": 14.9, "mean_absolute_difference_in_changes_between_members_as_percent_of_their_mean_size": 4.4}, "ωB97M-V against r²SCAN+rVV10": {"on_each_member's_sign": {"agree": 4, "disagree": 0}, "on_each_pair's_order": {"agree": 6, "disagree": 0}, "mean_difference": 0.0525, "mean_absolute_difference_as_percent_of_the_mean_size": 0.9, "mean_absolute_difference_in_changes_between_members_as_percent_of_their_mean_size": 0.6}, "RPBE against r²SCAN+rVV10": {"on_each_member's_sign": {"agree": 4, "disagree": 0}, "on_each_pair's_order": {"agree": 6, "disagree": 0}, "mean_difference": -1.98, "mean_absolute_difference_as_percent_of_the_mean_size": 35.5, "mean_absolute_difference_in_changes_between_members_as_percent_of_their_mean_size": 9.4}}}, {"quantity": "the energy to take up the last ligand from another reagent, in eV", "methods_and_checks": ["A model of a step in thermal atomic layer etching. Materials and reagents are varied systematically, so this pair needn't be a known or workable etch. Each value is the energy of its equation's right side less the left, so a large positive one is a very unfavourable step. What isn't in square brackets is a gas. Each gas is the one written molecule, though some would condense or form dimers, as those of Al and Ga do strongly. Plane-wave PAW DFT, with no zero-point terms. Learned potentials proposed the structures, r²SCAN+rVV10 converged them, and any other method is a single point on those. RPBE has no dispersion term, so can put a state that dispersion binds, as it does a large adsorbed molecule, far too high. This sort missed our check against the temperatures at which chlorosilanes and TiCl₄ begin to etch fluoride powders, which tests only an order. Over 17 cases, the energy of an atom's whole removal from one flat face in r²SCAN+rVV10 put 28 of 38 like pairs (74%) in the measured order, where the mark was 75% and chance gives 50%. Those cases rest on seven slabs, and no other ligand or sort of surface was tested. With two or more ligands on the atom, one search alone can miss a far lower form. "], "members": [{"member": "1", "note": "[surface] + Ga(NMe₂)₃ → [Zr with 1 NMe₂] + GaF(NMe₂)₂.", "r²SCAN+rVV10": -0.11, "HSE06-D3(BJ)": -0.12, "rev-vdW-DF2": -0.05, "RPBE": 0.21, "ωB97M-V": -0.04}, {"member": "2", "note": "[Zr with 1 NMe₂] + Ga(NMe₂)₃ → [Zr with 2 NMe₂] + GaF(NMe₂)₂. By a learned potential, the surface with 2 NMe₂ on its Zr atom and 2 F fewer is metastable by about 0.3 eV.", "r²SCAN+rVV10": 0.35, "HSE06-D3(BJ)": 0.4, "rev-vdW-DF2": 0.41, "RPBE": 0.96, "ωB97M-V": 0.36}, {"member": "3", "note": "[Zr with 2 NMe₂] + Ga(NMe₂)₃ → [Zr with 3 NMe₂] + GaF(NMe₂)₂. With 3 NMe₂, the Zr atom has moved 2.7 Å from its site, and is already partly removed. By a learned potential, the surface with 2 NMe₂ on its Zr atom and 2 F fewer is metastable by about 0.3 eV.", "r²SCAN+rVV10": 1.1, "HSE06-D3(BJ)": 0.97, "rev-vdW-DF2": 0.81, "RPBE": 0.5, "ωB97M-V": 1.13}, {"member": "4", "note": "[Zr with 3 NMe₂] + Ga(NMe₂)₃ → [Zr with 4 NMe₂] + GaF(NMe₂)₂. With 3 NMe₂, the Zr atom has moved 2.7 Å from its site, and is already partly removed. With 4 NMe₂, the Zr atom has moved 2.7 Å from its site, and is already partly removed. By a learned potential, the surface with 4 NMe₂ on its Zr atom and 4 F fewer is metastable by about 0.2 eV.", "r²SCAN+rVV10": 0.47, "HSE06-D3(BJ)": 0.44, "rev-vdW-DF2": 0.49, "RPBE": 0.91, "ωB97M-V": 0.44}], "agreement": {"margin": 0.03, "all methods but RPBE": {"on_each_member's_sign": {"agree": 4, "disagree": 0}, "on_each_pair's_order": {"agree": 6, "disagree": 0}}, "all methods": {"on_each_member's_sign": {"agree": 3, "disagree": 1}, "on_each_pair's_order": {"agree": 3, "disagree": 3}}, "HSE06-D3(BJ) against r²SCAN+rVV10": {"on_each_member's_sign": {"agree": 4, "disagree": 0}, "on_each_pair's_order": {"agree": 6, "disagree": 0}, "mean_difference": -0.03, "mean_absolute_difference_as_percent_of_the_mean_size": 10.8, "mean_absolute_difference_in_changes_between_members_as_percent_of_their_mean_size": 14.9}, "rev-vdW-DF2 against r²SCAN+rVV10": {"on_each_member's_sign": {"agree": 4, "disagree": 0}, "on_each_pair's_order": {"agree": 6, "disagree": 0}, "mean_difference": -0.0375, "mean_absolute_difference_as_percent_of_the_mean_size": 21.2, "mean_absolute_difference_in_changes_between_members_as_percent_of_their_mean_size": 29.1}, "ωB97M-V against r²SCAN+rVV10": {"on_each_member's_sign": {"agree": 4, "disagree": 0}, "on_each_pair's_order": {"agree": 6, "disagree": 0}, "mean_difference": 0.02, "mean_absolute_difference_as_percent_of_the_mean_size": 6.9, "mean_absolute_difference_in_changes_between_members_as_percent_of_their_mean_size": 8.5}, "RPBE against r²SCAN+rVV10": {"on_each_member's_sign": {"agree": 3, "disagree": 1}, "on_each_pair's_order": {"agree": 3, "disagree": 3}, "mean_difference": 0.193, "mean_absolute_difference_as_percent_of_the_mean_size": 97.0, "mean_absolute_difference_in_changes_between_members_as_percent_of_their_mean_size": 100.0}}}, {"quantity": "the energy of the whole removal from this site by that reagent, in eV", "methods_and_checks": ["A model of a step in thermal atomic layer etching. Materials and reagents are varied systematically, so this pair needn't be a known or workable etch. Each value is the energy of its equation's right side less the left, so a large positive one is a very unfavourable step. What isn't in square brackets is a gas. Each gas is the one written molecule, though some would condense or form dimers, as those of Al and Ga do strongly. Plane-wave PAW DFT, with no zero-point terms. Learned potentials proposed the structures, r²SCAN+rVV10 converged them, and any other method is a single point on those. RPBE has no dispersion term, so can put a state that dispersion binds, as it does a large adsorbed molecule, far too high. This sort missed our check against the temperatures at which chlorosilanes and TiCl₄ begin to etch fluoride powders, which tests only an order. Over 17 cases, the energy of an atom's whole removal from one flat face in r²SCAN+rVV10 put 28 of 38 like pairs (74%) in the measured order, where the mark was 75% and chance gives 50%. Those cases rest on seven slabs, and no other ligand or sort of surface was tested. With two or more ligands on the atom, one search alone can miss a far lower form. "], "members": [{"member": "1", "note": "[surface] + Ga(NMe₂)₃ → [vacancy] + ZrF₃(NMe₂) + GaF(NMe₂)₂.", "r²SCAN+rVV10": 3.84, "HSE06-D3(BJ)": 3.48, "rev-vdW-DF2": 2.96, "RPBE": 0.94, "ωB97M-V": 3.94}, {"member": "2", "note": "[surface] + 2 Ga(NMe₂)₃ → [vacancy] + ZrF₂(NMe₂)₂ + 2 GaF(NMe₂)₂.", "r²SCAN+rVV10": 4.3, "HSE06-D3(BJ)": 3.92, "rev-vdW-DF2": 3.4, "RPBE": 1.31, "ωB97M-V": 4.44}, {"member": "3", "note": "[surface] + 3 Ga(NMe₂)₃ → [vacancy] + ZrF(NMe₂)₃ + 3 GaF(NMe₂)₂.", "r²SCAN+rVV10": 4.79, "HSE06-D3(BJ)": 4.4, "rev-vdW-DF2": 3.89, "RPBE": 1.76, "ωB97M-V": 4.97}, {"member": "4", "note": "[surface] + 4 Ga(NMe₂)₃ → [vacancy] + Zr(NMe₂)₄ + 4 GaF(NMe₂)₂.", "r²SCAN+rVV10": 5.42, "HSE06-D3(BJ)": 5.0, "rev-vdW-DF2": 4.5, "RPBE": 2.34, "ωB97M-V": 5.63}], "agreement": {"margin": 0.03, "all methods but RPBE": {"on_each_member's_sign": {"agree": 4, "disagree": 0}, "on_each_pair's_order": {"agree": 6, "disagree": 0}}, "all methods": {"on_each_member's_sign": {"agree": 4, "disagree": 0}, "on_each_pair's_order": {"agree": 6, "disagree": 0}}, "HSE06-D3(BJ) against r²SCAN+rVV10": {"on_each_member's_sign": {"agree": 4, "disagree": 0}, "on_each_pair's_order": {"agree": 6, "disagree": 0}, "mean_difference": -0.387, "mean_absolute_difference_as_percent_of_the_mean_size": 8.4, "mean_absolute_difference_in_changes_between_members_as_percent_of_their_mean_size": 3.6}, "rev-vdW-DF2 against r²SCAN+rVV10": {"on_each_member's_sign": {"agree": 4, "disagree": 0}, "on_each_pair's_order": {"agree": 6, "disagree": 0}, "mean_difference": -0.9, "mean_absolute_difference_as_percent_of_the_mean_size": 19.6, "mean_absolute_difference_in_changes_between_members_as_percent_of_their_mean_size": 2.3}, "ωB97M-V against r²SCAN+rVV10": {"on_each_member's_sign": {"agree": 4, "disagree": 0}, "on_each_pair's_order": {"agree": 6, "disagree": 0}, "mean_difference": 0.158, "mean_absolute_difference_as_percent_of_the_mean_size": 3.4, "mean_absolute_difference_in_changes_between_members_as_percent_of_their_mean_size": 7.1}, "RPBE against r²SCAN+rVV10": {"on_each_member's_sign": {"agree": 4, "disagree": 0}, "on_each_pair's_order": {"agree": 6, "disagree": 0}, "mean_difference": -3.0, "mean_absolute_difference_as_percent_of_the_mean_size": 65.4, "mean_absolute_difference_in_changes_between_members_as_percent_of_their_mean_size": 11.1}}}]}